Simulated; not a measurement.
{"material": "amorphous Ta₀.₇Sc₀.₃O₂.₂ on GaN", "family": "amorphous insulators on GaN and silicon carbide", "design": {"channel": "GaN", "host": "Ta", "guest": "Sc", "share": 0.3, "nitrogen": 0}, "what": "one cell of amorphous Ta₀.₇Sc₀.₃O₂.₂", "formula": "Sc9Ta21O66", "method": "Quenched from the melt with the learned potential PET-MAD, which also gave the vibrations, and relaxed with its cell in r²SCAN (our DFT code). The gap with vibrations is from one snapshot, so its difference from the gap at rest is noisy. A gap is at Γ. It passes over one filled level for every 20 anions, and up to as many empty ones that are spread over fewer than ten atoms. The optical permittivity is from r²SCAN in VASP.", "check_against_measurements": {"summary": "Barriers for holes were compared with 18 photoemission values from three groups, mostly of simple oxides on GaN. A change of insulator within one group's values was 0.63 eV off, against 1.03 eV for predicting no change, but among the metal oxides alone it was hardly better than predicting no change. Barriers for electrons failed the same check (1.6 eV off, no better than no change), and oxynitrides, the interface's own dipole and the other properties are unchecked.", "properties": {"barrier for holes": {"bar": "missed, with an error in a change of 0.63 eV, where 0.5 was allowed and predicting no change gives 1.03", "least_change_taken_as_resolved": "0.65 eV"}}, "failed": {"barrier for electrons": "an error in a change of 1.63 eV, against a bar of 0.50 and 1.60 for predicting no change"}}, "known_limit": "Against 12 measured cases on GaN and SiC, ten of this method's conduction edges were within about 0.8 eV, as often high as low. MgO's was about 3 eV too low, and that of an oxide of Al and Ti 1.5 eV too high. So a change in the barrier for electrons between insulators was no better than predicting none.", "caveats": ["By our own rule, a cell is partly crystallised if its cations' strongest Bragg peak is over half a perfect crystal's. Glassy ones have 0.15 to 0.4 of it, and some lie between.", "The hybrid's gaps of these glasses can miss those of real films by about 2 eV either way. Silica's is 9.9 eV against a measured 8.9 (Afanas'ev and Stesmans, 2000), and MgO's barriers on GaN are 2.3 eV for holes and 0.1 for electrons, against a measured 1.2 and 2.8 (Supardan and colleagues, 2019)."], "quench_ps": 13.8, "partly_crystallised": false, "density_g_cm3": 6.103, "optical_permittivity_zz": 3.654, "gap_ev": {"r2scan": 4.072, "hse06": 5.17, "dielectric_dependent_pbe0": 6.163, "dielectric_dependent_pbe0_with_vibrations": 5.956}, "cations": {"Sc": {"anions_around": 6.0, "median_bond_angstrom": 2.135}, "Ta": {"anions_around": 5.714, "median_bond_angstrom": 1.957}}, "largest_force_left_ev_angstrom": 0.026, "structure_from_learned_potential": {"lattice_angstrom": [[11.331, 0.0, 0.0], [0.0, 11.331, 0.0], [0.0, 0.0, 11.331]], "sites_fractional": [["O", 0.1837, 0.541, 0.7531], ["Ta", 0.4655, 0.3198, 0.3254], ["O", 0.2178, 0.2439, 0.0349], ["O", 0.7862, 0.3768, 0.5774], ["Ta", 0.9745, 0.0858, 0.7953], ["Ta", 0.2965, 0.8785, 0.9174], ["O", 0.2235, 0.3078, 0.5855], ["O", 0.0812, 0.002, 0.49], ["O", 0.4822, 0.2035, 0.4357], ["O", 0.7213, 0.6628, 0.1579], ["Ta", 0.6799, 0.1152, 0.7022], ["O", 0.5783, 0.7765, 0.8332], ["Ta", 0.0982, 0.4157, 0.5424], ["O", 0.3113, 0.004, 0.1377], ["O", 0.1151, 0.7476, 0.6119], ["Sc", 0.4774, 0.9155, 0.1624], ["Ta", 0.8368, 0.3397, 0.7432], ["O", 0.5249, 0.5253, 0.1406], ["Ta", 0.7187, 0.8929, 0.8739], ["O", 0.5389, 0.4568, 0.3936], ["O", 0.317, 0.0334, 0.883], ["Sc", 0.5265, 0.0283, 0.4502], ["O", 0.6936, 0.0916, 0.5352], ["O", 0.7857, 0.8176, 0.7408], ["O", 0.3552, 0.8147, 0.7605], ["O", 0.7749, 0.4168, 0.0791], ["O", 0.6663, 0.8789, 0.0483], ["O", 0.5311, 0.8857, 0.5618], ["O", 0.5274, 0.1759, 0.6709], ["O", 0.8536, 0.6242, 0.6168], ["Sc", 0.847, 0.2026, 0.4794], ["O", 0.7517, 0.7184, 0.9425], ["O", 0.2156, 0.534, 0.5138], ["O", 0.3823, 0.6546, 0.6187], ["O", 0.8306, 0.4853, 0.8175], ["O", 0.511, 0.0617, 0.0316], ["O", 0.3156, 0.1098, 0.5873], ["O", 0.8641, 0.1722, 0.6612], ["O", 0.6042, 0.5411, 0.9165], ["Ta", 0.6098, 0.4326, 0.0374], ["Sc", 0.024, 0.5213, 0.8291], ["Sc", 0.5816, 0.6192, 0.2937], ["O", 0.8684, 0.8643, 0.2426], ["O", 0.7553, 0.1582, 0.1247], ["O", 0.5388, 0.2883, 0.0001], ["Ta", 0.9613, 0.9336, 0.3699], ["O", 0.5265, 0.7594, 0.1991], ["Ta", 0.0631, 0.2692, 0.0021], ["Ta", 0.023, 0.8113, 0.9319], ["O", 0.6972, 0.2672, 0.7883], ["O", 0.1813, 0.7514, 0.8552], ["O", 0.4371, 0.6522, 0.3957], ["O", 0.9444, 0.2673, 0.8533], ["O", 0.2191, 0.1453, 0.3615], ["O", 0.093, 0.1318, 0.6915], ["Ta", 0.5084, 0.7698, 0.6736], ["Sc", 0.9423, 0.7842, 0.6523], ["O", 0.9699, 0.718, 0.0627], ["O", 0.0068, 0.9193, 0.7806], ["O", 0.4334, 0.4104, 0.6047], ["Sc", 0.5763, 0.7068, 0.0271], ["O", 0.3269, 0.4024, 0.3654], ["O", 0.9041, 0.8443, 0.4911], ["O", 0.0676, 0.4288, 0.9661], ["O", 0.8229, 0.3267, 0.3509], ["O", 0.5791, 0.0417, 0.2658], ["Sc", 0.7293, 0.6392, 0.7841], ["O", 0.802, 0.0461, 0.8237], ["O", 0.9743, 0.2738, 0.144], ["O", 0.6133, 0.6484, 0.6462], ["O", 0.0342, 0.2628, 0.4848], ["O", 0.8775, 0.8989, 0.9716], ["O", 0.3858, 0.9444, 0.3544], ["Ta", 0.3838, 0.2592, 0.658], ["O", 0.4267, 0.2245, 0.1897], ["Ta", 0.1601, 0.1393, 0.5312], ["O", 0.1502, 0.8894, 0.0077], ["Ta", 0.8141, 0.2985, 0.1905], ["O", 0.8891, 0.0797, 0.3648], ["O", 0.9846, 0.4969, 0.44], ["O", 0.9717, 0.6893, 0.8209], ["O", 0.1106, 0.9086, 0.2838], ["Ta", 0.5826, 0.1558, 0.143], ["Ta", 0.8173, 0.7829, 0.1062], ["Ta", 0.2489, 0.0023, 0.2859], ["Ta", 0.3873, 0.5235, 0.4792], ["O", 0.4161, 0.8165, 0.01], ["Sc", 0.3697, 0.1793, 0.9705], ["O", 0.3518, 0.2693, 0.8138], ["O", 0.0435, 0.1042, 0.9427], ["O", 0.0026, 0.4179, 0.6763], ["O", 0.6046, 0.9884, 0.7816], ["Ta", 0.2321, 0.6865, 0.7011], ["O", 0.6253, 0.3151, 0.2219], ["Ta", 0.8291, 0.521, 0.4937], ["O", 0.7355, 0.5949, 0.3886]]}, "structure_after_r2scan": {"lattice_angstrom": [[11.555, 0.047, -0.081], [0.047, 11.235, -0.009], [-0.081, -0.009, 11.025]], "sites_fractional": [["O", 0.1599, 0.5268, 0.7267], ["Ta", 0.4807, 0.3318, 0.3204], ["O", 0.2145, 0.2517, 0.0467], ["O", 0.7934, 0.3841, 0.5811], ["Ta", 0.9802, 0.0878, 0.7933], ["Ta", 0.2845, 0.8634, 0.9046], ["O", 0.2325, 0.3122, 0.5898], ["O", 0.0828, 0.0226, 0.442], ["O", 0.4689, 0.2135, 0.4347], ["O", 0.7076, 0.6394, 0.1345], ["Ta", 0.6905, 0.1246, 0.7074], ["O", 0.562, 0.8029, 0.8298], ["Ta", 0.1147, 0.4331, 0.5714], ["O", 0.2899, 0.0301, 0.1333], ["O", 0.1152, 0.7578, 0.5953], ["Sc", 0.4435, 0.9084, 0.1848], ["Ta", 0.8409, 0.3466, 0.7528], ["O", 0.5365, 0.4721, 0.1909], ["Ta", 0.721, 0.8983, 0.8694], ["O", 0.5576, 0.4543, 0.4233], ["O", 0.3002, 0.0209, 0.8826], ["Sc", 0.5454, 0.0557, 0.4726], ["O", 0.7093, 0.0998, 0.534], ["O", 0.7812, 0.8291, 0.7239], ["O", 0.3357, 0.8137, 0.741], ["O", 0.7854, 0.3945, 0.1039], ["O", 0.6736, 0.8736, 0.0436], ["O", 0.5278, 0.8991, 0.5665], ["O", 0.5321, 0.1583, 0.6503], ["O", 0.8579, 0.628, 0.5975], ["Sc", 0.8626, 0.2212, 0.4868], ["O", 0.7435, 0.717, 0.9219], ["O", 0.234, 0.5493, 0.5269], ["O", 0.3915, 0.6427, 0.6363], ["O", 0.8295, 0.4917, 0.8324], ["O", 0.4978, 0.0463, 0.0448], ["O", 0.3097, 0.109, 0.5913], ["O", 0.8695, 0.181, 0.6672], ["O", 0.5729, 0.5484, 0.9445], ["Ta", 0.6268, 0.4388, 0.0561], ["Sc", 0.0201, 0.5275, 0.8392], ["Sc", 0.5901, 0.6192, 0.3001], ["O", 0.847, 0.8573, 0.2337], ["O", 0.7508, 0.1376, 0.1177], ["O", 0.5824, 0.2876, 0.0179], ["Ta", 0.9402, 0.958, 0.3389], ["O", 0.5225, 0.7519, 0.1935], ["Ta", 0.0614, 0.2665, 0.0133], ["Ta", 0.0154, 0.8041, 0.9227], ["O", 0.6941, 0.2767, 0.7824], ["O", 0.1723, 0.7221, 0.8447], ["O", 0.4658, 0.6603, 0.4195], ["O", 0.9339, 0.2586, 0.87], ["O", 0.2321, 0.1614, 0.3564], ["O", 0.0887, 0.1178, 0.6769], ["Ta", 0.5045, 0.7734, 0.6705], ["Sc", 0.9423, 0.7935, 0.6332], ["O", 0.9585, 0.6978, 0.0478], ["O", 0.0055, 0.916, 0.7768], ["O", 0.4388, 0.4044, 0.6244], ["Sc", 0.564, 0.7206, 0.012], ["O", 0.3487, 0.4242, 0.3641], ["O", 0.9059, 0.8794, 0.4792], ["O", 0.0604, 0.4277, 0.9753], ["O", 0.8471, 0.354, 0.3606], ["O", 0.5584, 0.0289, 0.2799], ["Sc", 0.7552, 0.6473, 0.7545], ["O", 0.8123, 0.0438, 0.8188], ["O", 0.9766, 0.2492, 0.156], ["O", 0.6158, 0.6568, 0.6451], ["O", 0.0409, 0.2765, 0.4977], ["O", 0.8772, 0.891, 0.9707], ["O", 0.3297, 0.912, 0.3315], ["Ta", 0.3913, 0.248, 0.6644], ["O", 0.4408, 0.2345, 0.1798], ["Ta", 0.1642, 0.1516, 0.5193], ["O", 0.1446, 0.8722, 0.0], ["Ta", 0.8181, 0.2672, 0.2095], ["O", 0.8715, 0.1132, 0.3358], ["O", 0.0103, 0.5097, 0.4561], ["O", 0.9572, 0.6912, 0.8006], ["O", 0.0692, 0.9366, 0.2337], ["Ta", 0.586, 0.1406, 0.1481], ["Ta", 0.8089, 0.7629, 0.0938], ["Ta", 0.2148, 0.0121, 0.2776], ["Ta", 0.413, 0.5232, 0.494], ["O", 0.3981, 0.813, 0.0119], ["Sc", 0.352, 0.1544, 0.9942], ["O", 0.3696, 0.2464, 0.8259], ["O", 0.0627, 0.1042, 0.9381], ["O", 0.996, 0.4075, 0.6945], ["O", 0.611, 0.0146, 0.8064], ["Ta", 0.2273, 0.678, 0.6776], ["O", 0.6493, 0.2679, 0.2711], ["Ta", 0.8465, 0.511, 0.4723], ["O", 0.7565, 0.5961, 0.3686]]}, "run_times": ["r²SCAN and HSE06 on the channel's crystal in our DFT code (4 atoms): 11 s on 16 vCPUs (Intel Xeon).", "melt, quench and vibrations of the glass with PET-MAD, 6 runs (96 atoms): 1,505 to 1,688 s each on 4 vCPUs (AMD EPYC).", "r²SCAN relaxation of the glass in our DFT code, 6 runs (96 atoms): 323 to 549 s each on 16 vCPUs (Intel Xeon).", "levels of the glass in our DFT code, once with HSE06 and twice with dielectric-dependent PBE0, 6 runs (96 atoms): 288 to 812 s each on 16 vCPUs (Intel Xeon).", "melt and quench of the insulator on the channel with PET-MAD, 10 runs (286 atoms): 1,160 to 1,697 s each on 16 vCPUs (AMD EPYC).", "r²SCAN relaxation of the stack in our DFT code, 10 runs (376 atoms): 507 to 1,589 s each on 16 vCPUs (Intel Xeon)."]}